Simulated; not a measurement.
{"formula": "Ba3CoO5", "space_group": "I4/mcm", "property": "band gap and magnetic moments under pressure", "method": {"name": "r²SCAN+U (U = 2.3 eV on Co), from cells of slightly less and more volume with the shape and atoms relaxed, at 0 K", "program": "dft", "known_error": "In our tests of r²SCAN on nine mostly stiff crystals without moments, the gap's dE/d ln V was on average 1.0 eV from the measured one and its dE/dP 7 meV per GPa, though a soft crystal's error per GPa can be many times that, and those tests say nothing of a magnet's slopes."}, "notes": ["The remaining notes are on the crystal's structure and ground state.", "In our tests on oxides, the gap in r²SCAN with a U missed measured ones by 0.5 eV on average, and was about as often too wide as too narrow.", "r²SCAN+U can choose the wrong magnetic order, or give one to a crystal that really has none."], "structure": {"cell": {"a": 7.282, "c": 11.655}, "sites": [["Ba", "4a", 0, 0, 0.25], ["Ba", "8h", 0.1763, 0.6763, 0], ["Co", "4b", 0, 0.5, 0.25], ["O", "4c", 0, 0, 0], ["O", "16l", 0.1382, 0.6382, 0.3434]], "relaxed_in": "r²SCAN+U (U = 2.3 eV on Co)", "starting_structure": "a calculated one from the Materials Project"}, "values": {"gap_slope_with_pressure_meV_per_GPa": -26.5, "gap_slope_with_log_volume_eV": 2.05, "least_direct_gap_slope_with_log_volume_eV": 2.05, "log_moment_slope_with_log_volume": 0.06, "hydrostatic_bulk_modulus_GPa": 77.3}, "ground_state": {"method": "r²SCAN+U", "program": "dft", "energy_above_hull_meV_per_atom": 0, "band_gap_eV": 0.98, "magnetic_order": "antiferromagnetic"}, "notes_on_the_results": {"notes": ["With 2% less and more volume (steps of 0.02 in ln V), and the shape and atoms relaxed, in the same magnetic order, the pressure changes by +1.62 and −1.47 GPa, which is a bulk modulus of 77.3 GPa. Each 1% of volume changes a by 0.40% and c by 0.20%.", "The r²SCAN+U gap changes by −41 meV when squeezed and by +41 meV when stretched, so dE/d ln V is 2.05 eV and dE/dP is −26.5 meV per GPa.", "The gap stays direct, so the least direct gap has nearly the same slope.", "The integral of the spin density's size, which is 0.57 μB per atom, changes by −0.12% when squeezed and by +0.11% when stretched, so d ln m/d ln V is 0.06."]}, "run_times": {"this_property": ["r²SCAN+U relaxation in a fixed cell, 5 runs (36 atoms, 64 k-points, spin-polarised): from 28 s (2 steps) to 54 s (3 steps) on 16 vCPUs (AMD EPYC), summing to 3.4 min.", "r²SCAN+U single point with band energies, 3 runs (36 atoms, 64 k-points, bands at 21 k-points, spin-polarised): 37 to 50 s each on 16 vCPUs (AMD EPYC), summing to 2.2 min.", "Together these used 90 vCPU-minutes."]}}